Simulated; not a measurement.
{"formula": "Li3As", "space_group": "P6_3/mmc", "property": "surface energy and band edges", "of": {"face": "(0 0 0 1)", "termination": "Li, with LiAs at 1.28 Å beneath it as cut"}, "method": {"name": "r²SCAN on a slab, with HSE06 for the band edges that are marked so", "program": "dft", "known_error": "In our tests on ten faces, ionisation energies were on average 0.4 eV off in HSE06 and 0.8 in r²SCAN, and up to 1.1 and 1.7 too low (MgO), and seven faces' affinities 0.3 and 0.4 eV off on average, and up to 0.9 and 1.2; the surface energy is untested."}, "notes": ["The cut breaks 12.2 Li–As (2.60 Å) bonds per nm², besides 18.3 Li–Li (2.84 Å) contacts, for the two new faces together.", "The slab is bare and stoichiometric. A learned potential (PET-OMat) chose its cut and starting positions, from which r²SCAN relaxed it, with its middle held. A reconstruction may have been missed."], "caution": "The crystal's structure or ground state is in some doubt; see the notes after the results.", "structure": {"cell": {"a": 4.353, "c": 7.772}, "sites": [["Li", "2b", 0, 0, 0.25], ["Li", "4f", "1/3", "2/3", 0.5848], ["As", "2c", "1/3", "2/3", 0.25]], "relaxed_in": "r²SCAN", "starting_structure": "a measured one from the Crystallography Open Database", "slab": {"atoms": 24, "thickness_A": 23.3, "surface_cell": {"a": 4.35, "b": 4.35, "gamma": 120.0}}}, "values": {"surface_energy_J_per_m2": 0.48, "ionisation_energy_eV": 3.08, "electron_affinity_eV": 2.03, "ionisation_energy_hse06_eV": 3.27, "electron_affinity_hse06_eV": 2.1, "gap_at_face_eV": 1.05, "tensile_surface_stress_averaged_over_directions_N_per_m": 0.6, "outer_atoms_move_out_from_slab_middle_A": {"Li": -0.11}}, "ground_state": {"method": "r²SCAN", "program": "dft", "energy_above_hull_meV_per_atom": 0, "magnetic_order": "none"}, "notes_on_the_results": {"notes": ["The remaining notes are on the crystal's structure and ground state.", "Learned potentials relaxed some other structures of this formula and put them higher, and DFT didn't calculate them, so one may still be lower.", "At its size, the gap in r²SCAN is typically 20 to 40% too narrow, by our tests, and can be under half the real one."]}, "run_times": {"this_property": ["The learned potential PET-OMat, first guess at the structure, which DFT may not use (8 atoms): 10 s on 4 vCPUs (AMD EPYC).", "The learned potential PET-OMat, screening and relaxations of candidate slabs, 3 runs (at most 128 atoms): from 43 s (1 face) to 5.1 min (13 faces) on 16 vCPUs (AMD EPYC), summing to 6.9 min.", "r²SCAN relaxation in a fixed cell (16 atoms, 16 k-points, cell with vacuum, 3 steps): 11 s on 4 vCPUs (Intel Xeon).", "r²SCAN relaxation in a fixed cell, 5 runs (cell with vacuum): from 10 s (24 atoms, 16 k-points, 2 steps) to 37 s (40 atoms, 8 k-points, 5 steps) on 16 vCPUs (Intel Xeon), summing to 95 s.", "r²SCAN single point, 11 runs: from 2 s (8 atoms, 100 k-points) to 32 s (40 atoms, 15 k-points, cell with vacuum) on 4 vCPUs, summing to 2.8 min.", "r²SCAN single point (40 atoms, 15 k-points, cell with vacuum): 28 s on 16 vCPUs (Intel Xeon).", "r²SCAN single point with band energies, 3 runs (cell with vacuum): from 12 s (24 atoms, 25 k-points, bands at 16 k-points) to 44 s (40 atoms, 15 k-points, bands at 35 k-points) on 16 vCPUs (Intel Xeon), summing to 84 s.", "r²SCAN single point with band energies, 2 runs (8 atoms, bands at 1 k-point): 6 s (75 k-points) and 7 s (144 k-points) on 4 vCPUs (Intel Xeon).", "HSE06 single point with band energies (8 atoms, 144 k-points, bands at 1 k-point): 16 s on 16 vCPUs (AMD EPYC).", "HSE06 single point, 3 runs (cell with vacuum): from 10 s (16 atoms, 9 k-points) to 36 s (24 atoms, 9 k-points) on 16 vCPUs (Intel Xeon), summing to 69 s.", "Together these used 3.4 vCPU-hours.", "These runs were for 3 cuts of its faces together."]}}